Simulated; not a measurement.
{"formula": "LaMgPdGa2", "space_group": "Imm2", "property": "orbital make-up of the electronic states", "method": {"name": "r²SCAN, with Löwdin's projections of the states", "program": "our DFT code", "known_error": "In our tests on 61 crystals, our DFT code and VASP agreed within 0.05 eV on a centre and 1 point on a share nine times in ten, but another choice of orbitals often changes a share by 10 to 60% of itself, and typically moves a centre by 0.1 eV, or by 0.3 for an early metal's d and 0.7 for a metal's p."}, "notes": ["Our DFT code projects the states on free atoms' orbitals, made orthogonal by Löwdin's method, and our own script averages over energy, so counts and shares are approximate.", "A shell's centre is the mean energy of the middle 80% of its filled states, over all its element's atoms, and its marks are the means around their 10% and 90% points. Its count includes its share of the bonds, so a formally empty shell has one too.", "Energies are from the Fermi level, and states are counted down to −12 eV, or −17 for La 5d, Ga 4s and Ga 4p. A shell may have gaps between its marks, so its centre is a mean and needn't be a level. Weight in a distant band can pull a mark far out, and the centre too.", "Densities of states are of both spins, and are converged to about 5%, except beside narrow peaks and in dips. Those at the Fermi level are averaged over about 0.1 eV, so beside a steep edge they take in its tail.", "The rest of the states lies in shells that aren't named, such as most elements' outer s, or in no orbital, as between the atoms. Most metals' empty p shells aren't projected on, so their neighbours' counts and shares take in part of that weight.", "The d shell of La is wide enough to take in part of the neighbours' states, so its weight in the filled states and at the Fermi level can be too high.", "The f shell of La is empty in the free atom, so its count is mixed in from other states, and its weight in the filled states and at the Fermi level depends much on the projection."], "values": {"filled_shells": {"La 5d": {"electrons_per_atom": 2.1, "centre_eV": -2.09, "lower_mark_eV": -6.0, "upper_mark_eV": -0.2}, "La 4f": {"electrons_per_atom": 0.2, "centre_eV": -1.47, "lower_mark_eV": -4.2, "upper_mark_eV": -0.2}, "Pd 4d": {"electrons_per_atom": 9.4, "centre_eV": -3.29, "lower_mark_eV": -4.1, "upper_mark_eV": -2.2}, "Ga 4s": {"electrons_per_atom": 1.2, "centre_eV": -6.29, "lower_mark_eV": -8.4, "upper_mark_eV": -2.2}, "Ga 4p": {"electrons_per_atom": 2.4, "centre_eV": -2.33, "lower_mark_eV": -5.9, "upper_mark_eV": -0.4}}, "states_at_the_fermi_level_per_eV_per_atom": 0.45, "mean_states_per_eV_per_atom_in_ranges_from_the_fermi_level": {"−1.5 to 0 eV": 0.56, "−0.3 to 0 eV": 0.52, "0 to 0.3 eV": 0.45, "0 to 1.5 eV": 0.4}, "shares_at_the_fermi_level_percent": {"La 5d": 35, "Ga 4p": 35, "Pd 4d": 8, "La 4f": 4, "Ga 4s": 3, "the rest": 15}, "states_at_the_fermi_level_per_eV_per_atom_of_its_element": {"La 5d": 0.78, "La 4f": 0.084, "Pd 4d": 0.18, "Ga 4s": 0.038, "Ga 4p": 0.39}}, "structure": {"cell": {"a": 4.26, "b": 4.376, "c": 11.206}, "sites": [["La", "2a", 0, 0, 0], ["Mg", "2b", 0, 0.5, 0.2542], ["Pd", "2a", 0, 0, 0.6216], ["Ga", "2a", 0, 0, 0.3977], ["Ga", "2b", 0, 0.5, 0.7512]], "relaxed_in": "r²SCAN", "starting_structure": "a calculated one from the Alexandria database"}, "ground_state": {"method": "r²SCAN", "program": "our DFT code", "energy_above_hull_meV_per_atom": 75, "magnetic_order": "none"}, "notes_on_the_results": {"notes": ["Within 1.5 eV of the Fermi level the density of states, per eV and atom and averaged over about 0.1 eV, is highest (0.67) at −0.40 eV. It stays above half of that from −1.88 to +0.83 eV, which reaches beyond those 1.5 eV. Within 1.5 eV of the Fermi level it is lowest (0.27) at +1.05 eV."]}, "run_times": {"this_property": ["Our DFT code, r²SCAN single point with density of states (5 atoms, 9×9×9 k-mesh, 17×17×17 k-mesh for the density of states): 31 s on 16 vCPUs (AMD EPYC)."]}}